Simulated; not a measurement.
{"formula": "Sr2CaWO6", "space_group": "P2_1/c", "property": "point defect", "of": {"defect": "N on O's site", "site": ["O", "4e", 0.2691, 0.7325, 0.4524]}, "method": {"name": "r²SCAN supercell at one k-point, searched from several starting structures in PBEsol, corrected for its size, and set against HSE06's band edges", "program": "VASP 6.6.1, with our DFT code for the band edges and the permittivity, and pydefect 0.10.1 for the correction", "known_error": "Twenty-four acceptors' levels were 0.26 eV from measured ones on average, and mostly too deep; formation energies were 0.5 eV off for Schottky and Frenkel pairs, nearly all in halides, and a like calculation of neutral oxygen vacancies was 0.8 eV off."}, "notes": ["The remaining notes are on the crystal's structure and ground state.", "In a wide-gap oxide of Ti, V, Nb, Ta, Mo or W, the gap in r²SCAN is typically 0 to 15% below the measured edge of absorption, by our tests."], "caution": "Some of these results are doubtful; see the notes after them.", "structure": {"cell": {"a": 5.759, "b": 5.876, "c": 10.026, "beta": 125.22}, "sites": [["Sr", "4e", 0.2391, 0.0426, 0.7485], ["Ca", "2a", 0, 0, 0], ["W", "2d", 0.5, 0, 0.5], ["O", "4e", 0.1918, 0.1874, 0.4602], ["O", "4e", 0.2691, 0.7325, 0.4524], ["O", "4e", 0.3557, 0.0271, 0.2733]], "relaxed_in": "r²SCAN", "starting_structure": "a measured one from the Crystallography Open Database"}, "values": {"host_band_gap_eV": 4.63, "stable_charges": [3, 2, 0, -1], "further_charges_may_be_stable": true, "transition_levels": [{"charges": "+3/+2", "above_valence_band_eV": 0.78, "below_conduction_band_eV": 3.85}, {"charges": "+2/0", "above_valence_band_eV": 1.96, "below_conduction_band_eV": 2.67}, {"charges": "0/-1", "above_valence_band_eV": 1.96, "below_conduction_band_eV": 2.66}], "formation_energy_with_fermi_level_at_valence_band_top_eV": {"+3": -2.48, "+2": -1.7, "+1": 0.28, "0": 2.22, "-1": 4.19}, "formation_energy_with_fermi_level_in_mid_gap_eV": 1.87, "growth_for_these_energies": {"favours_the_defect": "most", "chemical_potentials_from_elements_at_0_K_eV": {"N": -1.03, "O": -4.01}, "in_equilibrium_with": ["N₂ gas at 1000 K and 1 bar", "solid CaO from the Materials Project", "solid SrO from the Materials Project", "solid Sr₂W₂O₃N₃ from our own calculations"]}, "unpaired_electrons": {"+3": 0, "+2": 1, "0": 1, "-1": 0}, "capture_of_a_carrier": {"charge_before": 0, "captures": "electron", "zero_phonon_line_eV": 2.66, "relaxation_energy_eV": 1.52, "mean_phonon_energy_meV": 50, "huang_rhys_factor": 30.5, "classical_barrier_to_nonradiative_capture_eV": 0.22, "emission_peak_if_radiative_eV": 1.14, "emission_width_at_300_K_eV": 0.75}}, "ground_state": {"method": "r²SCAN", "program": "our DFT code", "energy_above_hull_meV_per_atom": 0, "magnetic_order": "none"}, "notes_on_the_results": {"notes": ["Charges from +3 to −1 were calculated, in a supercell of 80 atoms whose images lie 11.5 Å apart. There, at one mean-value k-point, away from Γ, VASP relaxed 17 defect structures with PBEsol, and then, with r²SCAN, the best at each charge that the defect held. A relaxation stops, often at its first step in the second functional, once it is predicted to gain under 4 meV more in the first or 8 meV in the second, and that gain is counted. One that runs out of steps may have up to 50 meV left. The size correction (after Kumagai and Oba) uses a static permittivity of 19 to 21 by axis. Of three sites it is on the one that is lowest at a charge of −1, by 0.01 and 0.05 eV in PBEsol. Its other charges were started only there, and on another site its levels may differ.", "Aligned by the mean electrostatic potential, HSE06's valence-band top lies 0.75 eV below r²SCAN's, and its conduction-band bottom 0.39 eV above r²SCAN's, whose gap is 3.49 eV with the supercell's settings. These values leave out spin–orbit coupling, which narrows the ground state's gap by 0.04 eV. Unless it is said below, a deep level stays put while those edges move, so its depth changes by that edge's shift.", "The level (+2/0) takes more than one electron at once, but there the charge +1 lies 0.01 eV higher, so near that a negative U isn't shown.", "At a charge of −1, it has 1 W at 1.81 Å, 1 Ca at 2.34 Å and 1 Sr at 2.57 Å, where O had 1 W at 1.93 Å, 1 Ca at 2.31 Å and 1 Sr at 2.53 Å. At a charge of 0, with one unpaired electron and 63% of the atoms' spin on one N, it has 1 W at 1.96 Å, 1 Ca at 2.39 Å and 1 Sr at 2.61 Å, where O had 1 W at 1.93 Å, 1 Ca at 2.31 Å and 1 Sr at 2.53 Å. At a charge of +2, with one unpaired electron and 61% of the atoms' spin on one N, it has 1 O at 1.37 Å and 1 W at 2.05 Å, where O had 1 W at 1.93 Å, 1 Ca at 2.31 Å and 1 Sr at 2.53 Å (of which 1 Sr is now 3.46 Å away and 1 Ca is now 2.54 Å away), and lies 0.9 Å off the site. At a charge of +3, it has 2 O at 1.41 to 1.53 Å and 1 W at 2.00 Å, where O had 1 W at 1.93 Å, 1 Ca at 2.31 Å and 1 Sr at 2.53 Å (of which 1 Sr is now 3.31 Å away and 1 Ca is now 2.68 Å away), and lies 1.0 Å off the site, and one O atom has moved 0.9 Å towards the defect's site.", "At a charge of 0 the defect can capture an electron from the conduction-band bottom, which frees 2.66 eV. The atoms then move, by 4.0 amu^½ Å in mass-weighted distance, and give 1.52 eV to phonons, so the emission peaks at 1.14 eV. Of that relaxation, 0.35 eV is the correction for the cell's size, mostly for the ions' polarisation beyond it. The motion and its forces are only those within the cell. By the forces that set off that motion, the phonons' mean energy is 50 meV, and so the Huang–Rhys factor is 31. That makes the band 0.65 eV wide at half its height in the cold, and 0.75 eV at 300 K. The two states' parabolas cross 0.22 eV up, which is the classical barrier to capture without light. Any error in HSE06's gap passes into these energies. Stiff modes rule the phonons' mean energy, so the Huang–Rhys factor is a lower bound. The electron is taken from its band's edge, though by this method it first traps itself in this crystal, by 0.39 eV, which would lower the zero-phonon line by as much. In our tests in GaN, this method's emission peaks were 0.15 to 0.9 eV too low.", "N₂ and O₂ are taken as no richer than at 1000 K and 1 bar, and all else is at 0 K. With the Fermi level less than 0.85 eV above the valence-band top, or less than 0.44 eV below the conduction-band bottom, its energy is below zero, so it would form until it had pushed the Fermi level back.", "By this method, the last hole at a charge of +3 is bound hardly more deeply, if at all, than one that traps itself in the perfect crystal, which gains 0.88 eV with its self-interaction avoided. So it may belong or pass to the host, and that charge may not be stable. Only the nearest neighbours are listed, so longer bonds may be left out. In such a compound of W, HSE06's gap may be too wide as well as too narrow, and the levels' depths err with it. The edges' error also passes into the formation energies of charged states, and of those with a shallow or localised carrier."]}, "run_times": {"this_property": ["Our DFT code, r²SCAN single point (20 atoms, 36 k-points): 10 s on 4 vCPUs (Intel Xeon).", "Our DFT code, HSE06 single point with band energies (20 atoms, 24 k-points, bands at 5 k-points): 2.0 min on 16 vCPUs (AMD EPYC).", "Our DFT code, r²SCAN single point with band energies (20 atoms, 64 k-points, bands at 4 k-points): 17 s on 4 vCPUs (AMD EPYC).", "Our DFT code, r²SCAN DFPT Γ-point phonons, permittivity and Born charges with their ground state (20 atoms, 36 k-points, further k-points of its own for the field's response): 57 s on 16 vCPUs (AMD EPYC).", "pydefect, finite-size charge corrections, 20 runs: 2 to 3 s each on 4 vCPUs (AMD EPYC), summing to 54 s.", "Its runs, timed or not, include those on the perfect crystal, and any on an element, but not those behind its hull of competing phases."]}}